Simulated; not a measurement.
{"formula": "Hf2RhCu", "space_group": "P4/mmm", "property": "plasma frequency and Fermi velocity", "method": {"name": "r²SCAN", "program": "The DFT code and BoltzTraP2 26.3.1", "known_error": "In our tests on 28 metals, its plasma frequencies missed the measured ones by 13% in the median and were mostly too high, most of all in the magnets Fe and FeSn, at 1.7 and 2.6 times the measured."}, "notes": ["BoltzTraP2 interpolated the bands from 256 irreducible k-points. The sums over the Fermi surface are at 300 K, without spin–orbit coupling. The plasma frequency is Drude's, unscreened. All electrons are taken to have one mean free path λ, which isn't calculated. Correlations that make electrons heavier are left out."], "structure": {"cell": {"a": 3.236, "c": 6.477}, "sites": [["Hf", "2g", 0, 0, 0.2519], ["Rh", "1c", 0.5, 0.5, 0], ["Cu", "1d", 0.5, 0.5, 0.5]], "relaxed_in": "r²SCAN", "starting_structure": "a calculated one from the Alexandria database"}, "values": {"plasma_frequency_eV": 5.15, "rms_fermi_velocity_1e5_m_per_s": 4.18, "resistivity_times_mean_free_path_1e-16_ohm_m2": 8.37, "lowest_plasma_frequency_eV": 4.26, "highest_plasma_frequency_eV": 5.54, "resistivity_times_mean_free_path_along_best_axis_1e-16_ohm_m2": 7.32, "resistivity_times_mean_free_path_along_worst_axis_1e-16_ohm_m2": 11.7}, "ground_state": {"method": "r²SCAN", "program": "dft", "energy_above_hull_meV_per_atom": 67, "magnetic_order": "none"}, "notes_on_the_results": {"notes": ["The plasma frequency is 5.54 eV in the ab plane and 4.26 along c, with a root mean square of 5.15. On their own k-mesh, these sums have 0.98 states per eV and atom at the Fermi level.", "The resistivity times λ is 7.32 × 10⁻¹⁶ Ω m² in the ab plane and 11.7 along c, with a harmonic mean of 8.37."]}, "run_times": {"this_property": ["r²SCAN single point with band energies, 3 runs (4 atoms, 648 k-points): from 12 s (bands at 108 k-points) to 15 s (bands at 320 k-points) on 4 vCPUs (Intel Xeon), summing to 41 s.", "BoltzTraP2, band interpolation and Boltzmann transport, 2 runs (4 atoms, 4 bands): 6 s (108 irreducible k-points) and 11 s (256 irreducible k-points) on 4 vCPUs (Intel Xeon).", "Together these used 3.9 vCPU-minutes."]}}